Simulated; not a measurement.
{"formula": "PdTi4S8", "space_group": "F-43m", "property": "optical response and colour of a metal", "method": {"name": "r²SCAN", "program": "dft", "known_error": "In our tests on 21 metals, its reflectance near 633 nm missed the measured one by 4 percentage points in the median, but by 19 to 28 in copper, TiN and AuAl₂, and in an earlier test by 38 in VN."}, "notes": ["The spectrum is that of independent particles, without local fields or spin–orbit coupling. The free electrons' damping isn't calculated, but taken as 0.1 eV. The transitions between bands are smeared by 0.1 eV, and their lifetimes, which would smooth peaks and dips, are left out.", "A reflectance is a flat surface's at normal incidence, and the colour is that of its mirror reflection in daylight. They and ε are means over polarisations. The film is free-standing and has that mean ε, and the sunlight is AM1.5G. The sphere is far smaller than the wavelength, and a value for a range is a mean over photon energy. The dip is the lowest clear local minimum from 390 to 750 nm, and its place is only rough."], "caution": "Some of these results are doubtful; see the notes after them.", "structure": {"cell": {"a": 10.016}, "sites": [["Pd", "4a", 0, 0, 0], ["Ti", "16e", 0.3771, 0.3771, 0.3771], ["S", "16e", 0.1333, 0.1333, 0.1333], ["S", "16e", 0.6198, 0.6198, 0.6198]], "relaxed_in": "r²SCAN", "starting_structure": "a calculated one from the Alexandria database"}, "values": {"unscreened_plasma_energy_of_free_electrons_eV": null, "lowest_plasmon_eV": null, "interband_onset_eV": null, "reflectance_percent": {"450 nm": 29, "550 nm": 38, "633 nm": 36, "650 nm": 38}, "permittivity_at_633_nm": {"ε1": 3.5, "ε2": 9.7}, "dip_in_reflectance": {"wavelength_nm": 420, "reflectance_percent": 28}, "interband_ε2": {"0.5 eV": 27, "0.75 eV": 13, "1 eV": 17, "1.25 eV": 15, "1.5 eV": 16, "2 eV": 9.1, "3 eV": 6.5, "5 eV": 10}, "colour_CIELAB": {"L*": 67, "a*": -7, "b*": 8, "C*": 11}, "sunlight_absorbed_by_an_opaque_piece_percent": 60, "daylight_through_a_10_nm_film_percent": 40, "absorption_of_a_small_sphere_in_water_um2_per_um3": {"400 to 700 nm": 18, "700 to 1350 nm": 6.4}, "mean_interband_ε2_from_800_to_2500_nm": 16}, "ground_state": {"method": "r²SCAN", "program": "dft", "energy_above_hull_meV_per_atom": 39, "magnetic_order": "none"}, "notes_on_the_results": {"notes": ["In this method it is a semimetal, whose few free carriers depend on how the Fermi level is smeared. Their plasma energy comes out about 0.9 eV, which is too rough to count as a value, and the plasmon gets none either.", "Up to 8 eV, the mean ε₂ of the transitions between bands has a local peak of 10 at 5.0 eV. It is already over 1 at 0.3 eV, the lowest energy that is looked at, so no onset is given.", "Between 0.5 and 5 eV, a small sphere of it in water absorbs with its most prominent peak at 4.04 eV, where its cross-section for each volume is 34 μm² per μm³ and ε is 2.7 + 7.1i. By 5 eV that cross-section has risen further, to 44. The sphere's plasmon needs ε₁ near −3.5 and a small ε₂.", "The remaining notes are on the crystal's structure and ground state.", "The crystal lies 39 meV per atom above another structure of this formula, one built by analogy with a form of NiTi₄S₈, in space group C2/m.", "The ground state's bands, in r²SCAN, touch or overlap only slightly, and that functional can close a real gap."]}, "run_times": {"this_property": ["r²SCAN single point with independent-particle optics (13 atoms, 6×6×6 k-mesh, 156 bands, k·p interpolation between the k-points): 61 s on 4 vCPUs (Intel Xeon)."]}}